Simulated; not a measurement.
{"formula": "Rb3NaBe2F8", "space_group": "P-3m1", "property": "electric field gradients and quadrupole couplings", "method": {"name": "r²SCAN", "program": "dft", "known_error": "In our tests on 74 crystals, 83 quadrupole couplings of various elements lay typically 10% from the measured ones, and within 25% four times in five, though small ones can be far off."}, "notes": ["The gradients are for atoms at rest. Vzz is the tensor's principal value of largest size. A coupling is the size of eQVzz/h, for the isotope's tabulated quadrupole moment Q (Stone, IAEA, INDC(NDS)-0833, 2021). A site's number counts its element's sites in the structure's order.", "The remaining notes are on the crystal's structure and ground state.", "The gap of a halide in r²SCAN is typically 25 to 35% too narrow, by our tests."], "values": {"sites": {"Rb1": {"Vzz_1e21_V_per_m2": -1.96, "asymmetry": 0.0, "isotope": "87Rb", "quadrupole_coupling_size_MHz": 6.33, "highest_NQR_line_MHz": 3.17}, "Rb2": {"Vzz_1e21_V_per_m2": 0.59, "asymmetry": 0.0, "isotope": "87Rb", "quadrupole_coupling_size_MHz": 1.91, "highest_NQR_line_MHz": 0.953}, "Na": {"Vzz_1e21_V_per_m2": -0.124, "asymmetry": 0.0, "Vzz_axis": "along c", "isotope": "23Na", "quadrupole_coupling_size_MHz": 0.312, "highest_NQR_line_MHz": 0.156}, "Be": {"Vzz_1e21_V_per_m2": -0.2, "asymmetry": 0.0, "isotope": "9Be", "quadrupole_coupling_size_MHz": 0.255, "highest_NQR_line_MHz": 0.128}, "F1": {"Vzz_1e21_V_per_m2": 5.06, "asymmetry": 0.0}, "F2": {"Vzz_1e21_V_per_m2": 5.51, "asymmetry": 0.05}}}, "structure": {"cell": {"a": 5.722, "c": 7.452}, "sites": [["Rb", "1a", 0, 0, 0], ["Rb", "2d", "1/3", "2/3", 0.3232], ["Na", "1b", 0, 0, 0.5], ["Be", "2d", "1/3", "2/3", 0.7585], ["F", "2d", "1/3", "2/3", 0.9617], ["F", "6i", 0.1857, 0.8143, 0.6816]], "relaxed_in": "r²SCAN", "starting_structure": "a measured one from the Crystallography Open Database"}, "ground_state": {"method": "r²SCAN", "program": "dft", "energy_above_hull_meV_per_atom": 0, "magnetic_order": "none"}, "run_times": {"this_property": ["r²SCAN single point with electric field gradients (14 atoms, 240 k-points): 9 s on 4 vCPUs (AMD EPYC)."]}}